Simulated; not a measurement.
{"formula": "BaLaReN4", "space_group": "P2_1/m", "property": "electric field gradients and quadrupole couplings", "method": {"name": "r²SCAN", "program": "dft", "known_error": "In our tests on 74 crystals, 83 quadrupole couplings of various elements lay typically 10% from the measured ones, and within 25% four times in five, though small ones can be far off."}, "notes": ["The gradients are for atoms at rest. Vzz is the tensor's principal value of largest size. A coupling is the size of eQVzz/h, for the isotope's tabulated quadrupole moment Q (Stone, IAEA, INDC(NDS)-0833, 2021). A site's number counts its element's sites in the structure's order. The gradients are calculated with harder PAW data than usual, which can change the gradients at elements other than Re by about a tenth.", "Spin–orbit coupling is left out, which can move the gradients at and beside Re. In our tests it moved some heavy elements' by next to nothing, and Bi's in Bi₂Se₃ by over half.", "The remaining notes are on the crystal's structure and ground state.", "The gap in r²SCAN is typically 20 to 30% too narrow, by our tests."], "values": {"sites": {"Ba": {"Vzz_1e21_V_per_m2": -7.82, "asymmetry": 0.12, "isotope": "137Ba", "quadrupole_coupling_size_MHz": 44.6, "highest_NQR_line_MHz": 22.4}, "La": {"Vzz_1e21_V_per_m2": 11.5, "asymmetry": 0.66, "isotope": "139La", "quadrupole_coupling_size_MHz": 57.2, "highest_NQR_line_MHz": 11.7}, "Re": {"Vzz_1e21_V_per_m2": -13.8, "asymmetry": 0.01, "Vzz_axis": "at 79° to its shortest bond (to N)", "isotope": "187Re", "quadrupole_coupling_size_MHz": 649, "highest_NQR_line_MHz": 195}, "N1": {"Vzz_1e21_V_per_m2": -1.81, "asymmetry": 0.43, "isotope": "14N", "quadrupole_coupling_size_MHz": 0.892, "highest_NQR_line_MHz": 0.765}, "N2": {"Vzz_1e21_V_per_m2": -1.33, "asymmetry": 0.42, "isotope": "14N", "quadrupole_coupling_size_MHz": 0.659, "highest_NQR_line_MHz": 0.563}, "N3": {"Vzz_1e21_V_per_m2": -1.3, "asymmetry": 0.79, "isotope": "14N", "quadrupole_coupling_size_MHz": 0.641, "highest_NQR_line_MHz": 0.608}}}, "structure": {"cell": {"a": 6.213, "b": 5.959, "c": 7.467, "beta": 107.06}, "sites": [["Ba", "2e", 0.2129, 0.25, 0.4271], ["La", "2e", 0.2839, 0.25, 0.9492], ["Re", "2e", 0.7441, 0.25, 0.821], ["N", "2e", 0.9244, 0.25, 0.0574], ["N", "2e", 0.9282, 0.25, 0.6716], ["N", "4f", 0.4432, 0.5088, 0.2147]], "relaxed_in": "r²SCAN", "starting_structure": "a calculated one from the Alexandria database"}, "ground_state": {"method": "r²SCAN", "program": "dft", "energy_above_hull_meV_per_atom": 0, "magnetic_order": "none"}, "notes_on_the_results": {"notes": ["By Löwdin's projections, Re's d orbitals hold 5.09 electrons, and dxy + dx²−y² − (dxz + dyz)/2 − dz² is −0.01, with z along the axis of Vzz. These counts move charge from anions to cations, so they compare only between sites with like neighbours, and to about 0.03 electron. A positive imbalance makes Vzz more positive, but uneven p orbitals, which aren't counted, often outweigh it."]}, "run_times": {"this_property": ["r²SCAN single point with electric field gradients (14 atoms, 160 k-points, 800 eV cutoff): 13 s on 16 vCPUs (AMD EPYC).", "r²SCAN single point (14 atoms, 160 k-points): 9 s on 16 vCPUs (AMD EPYC).", "Together these used 5.9 vCPU-minutes."]}}